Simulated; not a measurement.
{"formula": "SrSc2O4", "space_group": "Pnma", "property": "orbital make-up of the electronic states", "method": {"name": "r²SCAN, with Löwdin's projections of the states", "program": "our DFT code", "known_error": "In our tests on 61 crystals, our DFT code and VASP agreed within 0.05 eV on a centre and 1 point on a share nine times in ten, but another choice of orbitals often changes a share by 10 to 60% of itself, and typically moves a centre by 0.1 eV, or by 0.3 for an early metal's d and 0.7 for a metal's p."}, "notes": ["Our DFT code projects the states on free atoms' orbitals, made orthogonal by Löwdin's method, and our own script averages over energy, so counts and shares are approximate.", "A shell's centre is the mean energy of the middle 80% of its filled states, over all its element's atoms, and its marks are the means around their 10% and 90% points. Its count includes its share of the bonds, so a formally empty shell has one too.", "What a shell has below the lowest energy that is counted, as in the 2s bands of N, O and F, is left out, so its count can be short.", "Energies are from the valence-band top, and states are counted down to −12 eV. A shell may have gaps between its marks, so its centre is a mean and needn't be a level. Weight in a distant band can pull a mark far out, and the centre too.", "The shares of the highest filled and the lowest empty state are means over any states that are degenerate with them. Those within 0.3 eV can differ, since a flatter band nearby can outweigh that state.", "The rest of the states lies in shells that aren't named, such as most elements' outer s, or in no orbital, as between the atoms. Most metals' empty p shells aren't projected on, so their neighbours' counts and shares take in part of that weight.", "The empty d shell of Sr is projected on for the shares, and not for the counts.", "The d shells of Sr and Sc are wide enough to take in part of the neighbours' states, so their weight in the filled states can be too high.", "The remaining notes are on the crystal's structure and ground state.", "The gap in r²SCAN is typically 20 to 30% too narrow, by our tests."], "caution": "The crystal's structure or ground state is in some doubt; see the notes after the results.", "structure": {"cell": {"a": 9.696, "b": 3.186, "c": 11.295}, "sites": [["Sr", "4c", 0.2447, 0.25, 0.1537], ["Sc", "4c", 0.0697, 0.25, 0.39], ["Sc", "4c", 0.0787, 0.25, 0.8939], ["O", "4c", 0.0745, 0.25, 0.5737], ["O", "4c", 0.2925, 0.25, 0.8403], ["O", "4c", 0.3835, 0.25, 0.5205], ["O", "4c", 0.4782, 0.25, 0.2834]], "relaxed_in": "r²SCAN", "starting_structure": "a calculated one from the Alexandria database"}, "values": {"filled_shells": {"Sc 3d": {"electrons_per_atom": 1.2, "centre_eV": -2.16, "lower_mark_eV": -3.1, "upper_mark_eV": -1.0}, "O 2p": {"electrons_per_atom": 5.1, "centre_eV": -1.65, "lower_mark_eV": -2.9, "upper_mark_eV": -0.5}}, "shares_within_0.3_eV_of_the_valence_band_top_percent": {"O 2p": 95, "Sc 3d": 2, "Sr 4d": 1, "the rest": 2}, "shares_within_0.3_eV_of_the_conduction_band_bottom_percent": {"Sc 3d": 62, "Sr 4d": 28, "O 2p": 7, "the rest": 3}, "shares_of_the_highest_filled_state_percent": {"O 2p": 97, "Sc 3d": 1, "the rest": 2}, "shares_of_the_lowest_empty_state_percent": {"Sc 3d": 59, "Sr 4d": 31, "O 2p": 6, "the rest": 4}}, "ground_state": {"method": "r²SCAN", "program": "our DFT code", "energy_above_hull_meV_per_atom": 0, "magnetic_order": "none"}, "notes_on_the_results": {"notes": ["The remaining notes are on the crystal's structure and ground state.", "Only estimates put some other structures of this formula higher, so one may still be lower. They rest partly on a stored DFT result in ABINIT's r²SCAN, shifted by a fit to the scale of our DFT code's r²SCAN, and partly on a structure that a learned potential relaxed, and DFT didn't."]}, "run_times": {"this_property": ["Our DFT code, r²SCAN single point with density of states, 2 runs (28 atoms, 72 k-points, 510-point k-mesh for the density of states): 42 to 47 s each on 16 vCPUs (AMD EPYC).", "Of these, the runs added for the analysis of the shells (methods run: r²SCAN) used 13 vCPU-minutes.", "Of these, the runs added for the analysis of the band edges (methods run: r²SCAN) used 11 vCPU-minutes.", "A calculation may also rest on runs that weren't added for it."]}}